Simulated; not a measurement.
{"material": "amorphous Si₆₈Y₁₈P₁₄ oxide", "family": "silicate glasses and oxynitrides", "design": {"base": "Si", "second": "P", "second_percent": 14, "third": "Y", "third_percent": 18, "fourth": null, "fourth_percent": 0, "nitrogen": 0}, "nominal_atomic_percent": {"O": 66.44, "P": 4.7, "Si": 22.82, "Y": 6.04}, "method": "One cell of this glass, which learned potentials quenched from the melt and DFT then relaxed. One cell's values scatter about the glass's. Springs kept the hot anions from pairing. So fast a quench leaves more disorder than a real glass has, and the composition may really crystallise or unmix. VASP then calculated the cells in r²SCAN+rVV10 at one k-point, without spin. A cell counts as relaxed if no force is over 0.15 eV/Å. A learned potential proposes how the ions follow a strain or a field, and directions in which it slides are pinned. That can leave one cell's modulus a fifth too high. The moduli are Voigt's averages, an upper bound. Neighbours are counted within 1.32 times the cation's usual distance to its three nearest anions, and their means are over the cations. The mean bond length averages each kind of bond's median. The formation energy is from the elements' crystals and molecules, whose runs had their own cutoff and k-meshes, with no correction. The electrons' responses are plain r²SCAN's. The spectrum is of independent electrons on a finer mesh, with the empty bands raised by HSE06's shift. Tauc's line is fitted where α is 30,000 to 200,000 per cm, and no gap is given where it ends well below the cells' lowest transitions. The index is at 633 nm, from ε∞ in a finite field, with that spectrum's dispersion.", "check_against_measurements": {"summary": "Against measurements on dense films and bulk glasses of oxides and oxynitrides, this method's mean error, and its root-mean-square error in a change, were: density 1% low and 5% (45 cases); Young's modulus 18% low and 21% (29 cases); index 1% high and 3% (34 cases); dielectric constant κ 3% low and 37% (76 cases); Tauc gap 13% low and 23% (31 cases, and 1 with no value). Over amorphous materials of all sorts, they were 1% high and 2% for 50 bond lengths, and 1% high and 13% for 53 coordination numbers. No formation energy or thermal conductivity was compared.", "properties": {"density": {"bar": "met", "least_change_taken_as_resolved": "12%"}, "Young's modulus": {"bar": "missed, with an error in a change of 21% (23% among films), against a bar of 11% and 64% for predicting no change", "least_change_taken_as_resolved": "26%"}, "refractive index": {"bar": "missed, with an error in a change of 4.1% among films, against a bar of 3.5% and 19% for predicting no change", "least_change_taken_as_resolved": "7%"}, "dielectric constant κ": {"bar": "missed, with an error in a change of 37% (45% among films), against a bar of 15% and 90% for predicting no change", "least_change_taken_as_resolved": "57%"}, "Tauc gap": {"bar": "missed, with an error in a change of 23%, against a bar of 9% and 39% for predicting no change", "least_change_taken_as_resolved": "26%"}, "mean bond length": {"bar": "missed, with an error in a change of 2.7% among films, against a bar of 2% and 22% for predicting no change", "least_change_taken_as_resolved": "4%"}, "mean coordination number": {"bar": "missed, with an error in a change of 13% (15% among films), against a bar of 10% and 69% for predicting no change", "least_change_taken_as_resolved": "17%"}}}, "atoms_in_the_cell": {"O": 65, "P": 4, "Si": 23, "Y": 6}, "density_g_per_cm3": 2.764, "youngs_modulus_gpa": 70.838, "mean_coordination": 4.303, "mean_bond_length_angstrom": 1.765, "formation_energy_ev_per_atom": -3.029, "bulk_modulus_gpa": 43.484, "shear_modulus_gpa": 28.832, "failures": [], "structure_from_the_learned_potential": {"cubic_cell_side_angstrom": 11.208, "positions_angstrom": {"O": [[5.069, 8.586, 2.293], [8.997, 5.422, 7.695], [0.065, 4.653, 5.403], [2.221, 3.259, 9.246], [3.749, 9.844, 9.355], [8.258, 5.636, 10.451], [0.474, 8.215, 6.85], [10.314, 2.326, 1.194], [1.117, 0.103, 4.255], [2.562, 9.901, 7.019], [0.343, 11.012, 7.523], [10.803, 4.923, 2.793], [10.952, 8.795, 0.203], [0.421, 7.314, 2.16], [0.545, 4.898, 8.256], [6.277, 6.879, 4.308], [10.435, 6.565, 9.436], [3.675, 2.007, 10.872], [5.343, 1.914, 1.766], [7.121, 9.528, 7.201], [8.043, 7.613, 8.735], [1.824, 8.669, 4.376], [10.381, 1.238, 5.597], [7.635, 4.58, 1.414], [9.443, 9.778, 8.514], [4.374, 6.206, 1.225], [9.781, 1.611, 8.11], [9.143, 3.526, 4.246], [9.072, 8.11, 6.311], [4.16, 8.383, 5.07], [4.996, 10.906, 7.311], [6.841, 2.304, 4.035], [2.456, 6.659, 5.715], [0.9, 2.419, 7.143], [9.203, 6.694, 1.575], [4.858, 5.619, 6.015], [0.366, 2.604, 3.663], [7.27, 0.843, 7.933], [10.811, 4.3, 10.584], [2.185, 8.332, 0.724], [10.598, 9.449, 4.55], [4.83, 8.342, 10.912], [9.936, 6.972, 4.195], [2.729, 1.249, 1.906], [4.804, 4.933, 3.596], [2.595, 4.408, 2.092], [1.191, 9.205, 9.152], [8.109, 8.977, 3.921], [6.278, 11.135, 3.233], [7.986, 2.799, 6.49], [6.242, 10.333, 9.635], [7.935, 2.984, 9.271], [3.018, 6.796, 3.347], [9.5, 11.182, 0.424], [6.791, 7.162, 0.838], [3.002, 0.938, 8.473], [7.91, 1.589, 1.727], [3.51, 6.628, 8.154], [1.473, 5.98, 10.354], [0.798, 9.744, 2.24], [2.727, 4.376, 6.891], [1.167, 1.152, 10.485], [9.988, 0.539, 3.087], [4.58, 10.923, 0.484], [6.863, 4.627, 5.066]], "P": [[2.95, 7.658, 4.622], [5.714, 5.573, 4.702], [0.789, 8.534, 1.23], [0.225, 5.404, 9.773]], "Si": [[5.264, 7.578, 1.126], [11.055, 1.115, 4.145], [4.933, 9.931, 10.496], [3.547, 10.724, 7.973], [8.491, 8.81, 7.722], [8.805, 6.234, 9.037], [1.051, 9.495, 7.564], [8.213, 2.148, 7.964], [10.694, 3.959, 4.116], [3.649, 5.496, 2.5], [6.572, 1.377, 2.711], [7.728, 3.242, 4.969], [0.787, 9.783, 3.858], [4.077, 1.188, 1.05], [6.433, 10.725, 8.052], [10.978, 1.253, 7.095], [1.62, 3.682, 7.822], [3.434, 5.841, 6.8], [9.331, 8.459, 4.705], [9.453, 1.001, 1.617], [2.487, 1.738, 9.789], [7.903, 6.03, 0.846], [10.337, 6.465, 2.667]], "Y": [[1.335, 2.765, 1.368], [2.719, 7.742, 9.851], [8.693, 3.354, 11.207], [10.761, 10.58, 10.035], [6.01, 9.201, 4.048], [10.659, 6.307, 6.578]]}}, "structure_relaxed_by_dft": {"cubic_cell_side_angstrom": 11.207, "positions_angstrom": {"O": [[5.059, 8.587, 2.305], [9.008, 5.408, 7.698], [0.078, 4.655, 5.407], [2.208, 3.257, 9.259], [3.751, 9.854, 9.361], [8.251, 5.641, 10.453], [0.473, 8.218, 6.839], [10.308, 2.329, 1.202], [1.124, 0.102, 4.255], [2.568, 9.894, 7.013], [0.354, 11.016, 7.527], [10.817, 4.918, 2.789], [10.958, 8.791, 0.203], [0.431, 7.307, 2.144], [0.555, 4.913, 8.264], [6.286, 6.88, 4.316], [10.428, 6.56, 9.445], [3.685, 1.983, 10.855], [5.332, 1.91, 1.772], [7.125, 9.53, 7.197], [8.052, 7.612, 8.724], [1.814, 8.655, 4.369], [10.381, 1.228, 5.602], [7.644, 4.57, 1.414], [9.455, 9.781, 8.498], [4.365, 6.212, 1.226], [9.781, 1.619, 8.117], [9.145, 3.541, 4.254], [9.079, 8.106, 6.306], [4.149, 8.367, 5.068], [4.997, 10.913, 7.313], [6.847, 2.305, 4.029], [2.441, 6.653, 5.714], [0.894, 2.427, 7.148], [9.209, 6.686, 1.566], [4.852, 5.626, 6.005], [0.361, 2.604, 3.671], [7.278, 0.844, 7.935], [10.819, 4.298, 10.58], [2.191, 8.344, 0.723], [10.594, 9.453, 4.551], [4.838, 8.345, 10.914], [9.942, 6.975, 4.182], [2.707, 1.257, 1.888], [4.812, 4.944, 3.593], [2.595, 4.403, 2.091], [1.203, 9.199, 9.147], [8.103, 8.975, 3.92], [6.263, 11.136, 3.245], [7.988, 2.796, 6.488], [6.243, 10.334, 9.631], [7.923, 2.996, 9.272], [3.007, 6.789, 3.353], [9.512, 11.179, 0.425], [6.786, 7.154, 0.855], [2.984, 0.94, 8.46], [7.902, 1.572, 1.729], [3.502, 6.641, 8.151], [1.466, 6.001, 10.358], [0.791, 9.736, 2.24], [2.733, 4.372, 6.896], [1.157, 1.142, 10.48], [9.986, 0.546, 3.093], [4.582, 10.919, 0.492], [6.848, 4.62, 5.07]], "P": [[2.935, 7.651, 4.624], [5.717, 5.578, 4.704], [0.795, 8.533, 1.228], [0.228, 5.412, 9.777]], "Si": [[5.259, 7.581, 1.134], [11.057, 1.112, 4.151], [4.939, 9.934, 10.501], [3.545, 10.728, 7.972], [8.498, 8.81, 7.713], [8.801, 6.228, 9.036], [1.055, 9.493, 7.559], [8.214, 2.154, 7.965], [10.7, 3.962, 4.119], [3.648, 5.498, 2.505], [6.565, 1.377, 2.713], [7.727, 3.244, 4.969], [0.786, 9.781, 3.86], [4.068, 1.186, 1.05], [6.438, 10.729, 8.047], [10.978, 1.255, 7.103], [1.621, 3.687, 7.828], [3.43, 5.843, 6.797], [9.33, 8.457, 4.699], [9.449, 0.997, 1.62], [2.481, 1.733, 9.786], [7.901, 6.027, 0.849], [10.346, 6.461, 2.657]], "Y": [[1.318, 2.784, 1.361], [2.736, 7.747, 9.856], [8.706, 3.356, 11.201], [10.773, 10.571, 10.041], [6.005, 9.205, 4.063], [10.666, 6.307, 6.577]]}}, "run_times": ["melt and quench on the learned potential PET-MAD-S 1.6 (with VASP's single points, to correct its pressure), 6 runs (98 to 104 atoms): 5,032 to 8,193 s each on 4 vCPUs (AMD EPYC).", "r²SCAN+rVV10 relaxation in VASP, 6 runs (98 to 104 atoms): 271 to 1,129 s each on 16 vCPUs (AMD EPYC, Intel Xeon).", "r²SCAN response to a field in VASP, 4 runs (98 to 104 atoms): 1,526 to 1,759 s each on 16 vCPUs (AMD EPYC).", "r²SCAN response to a field in VASP (again, by damped steps, as the Born charges had missed their sum rule) (98 atoms): 3,265 s on 16 vCPUs (AMD EPYC).", "r²SCAN+rVV10 force constants in VASP, 4 runs (98 to 104 atoms): 589 to 702 s each on 16 vCPUs (AMD EPYC).", "r²SCAN+rVV10 elastic constants in VASP, 6 runs (98 to 104 atoms): 838 to 2,369 s each on 16 vCPUs (AMD EPYC, Intel Xeon).", "HSE06 levels in VASP, 4 runs (98 to 104 atoms): 183 to 256 s each on 16 vCPUs (AMD EPYC).", "r²SCAN optical spectrum in VASP, 4 runs (98 to 104 atoms): 478 to 781 s each on 16 vCPUs (AMD EPYC, Intel Xeon)."]}